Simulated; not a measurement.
{"formula": "MgPdPtGa", "space_group": "F-43m", "property": "plasma frequency and Fermi velocity", "method": {"name": "r²SCAN", "program": "The DFT code and BoltzTraP2 26.3.1", "known_error": "In our tests on 28 metals, its plasma frequencies missed the measured ones by 13% in the median and were mostly too high, most of all in the magnets Fe and FeSn, at 1.7 and 2.6 times the measured."}, "notes": ["BoltzTraP2 interpolated the bands from 120 irreducible k-points. The sums over the Fermi surface are at 300 K, without spin–orbit coupling. The plasma frequency is Drude's, unscreened. All electrons are taken to have one mean free path λ, which isn't calculated. Correlations that make electrons heavier are left out."], "values": {"plasma_frequency_eV": 7.54, "rms_fermi_velocity_1e5_m_per_s": 9.32, "resistivity_times_mean_free_path_1e-16_ohm_m2": 8.29}, "structure": {"cell": {"a": 6.204}, "sites": [["Mg", "4a", 0, 0, 0], ["Pd", "4c", 0.25, 0.25, 0.25], ["Pt", "4d", 0.75, 0.75, 0.75], ["Ga", "4b", 0.5, 0.5, 0.5]], "relaxed_in": "r²SCAN", "starting_structure": "a calculated one from the Alexandria database"}, "ground_state": {"method": "r²SCAN", "program": "dft", "energy_above_hull_meV_per_atom": 25, "magnetic_order": "none"}, "notes_on_the_results": {"notes": ["On their own k-mesh, these sums have 0.37 states per eV and atom at the Fermi level."]}, "run_times": {"this_property": ["r²SCAN single point with band energies, 3 runs (4 atoms, 9×9×9 k-mesh): from 5 s (bands at 56 k-points) to 16 s (bands at 320 k-points) on 4 vCPUs (AMD EPYC), summing to 28 s.", "BoltzTraP2, band interpolation and Boltzmann transport, 2 runs (4 atoms, 3 bands): 8 s (56 irreducible k-points) and 8 s (120 irreducible k-points) on 4 vCPUs (AMD EPYC).", "Together these used 2.9 vCPU-minutes."]}}